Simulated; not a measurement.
{"formula": "Ni31Si12", "space_group": "P321", "property": "vacancy", "of": {"defect": "Ni vacancy", "site": ["Ni", "2c", 0, 0, 0.4028], "charge": 0}, "method": {"name": "r²SCAN supercell, relaxed in a fixed cell", "program": "dft", "known_error": "In 25 pure metals the vacancy's energy was 0.3 eV from the measured one on average and up to 1.1 eV off; no alloy or metallic compound was checked, and of magnetic compounds only two oxides, whose O vacancies were 0.3 and 0.9 eV too high."}, "notes": ["It is in a supercell of 129 atoms that repeats every 11.4 Å.", "In the compound the chemical potential of Ni is at most its element's, and wherever it is lower, the vacancy costs less by as much.", "An element's sites are numbered in the order in which the structure lists them."], "structure": {"cell": {"a": 6.596, "c": 12.156}, "sites": [["Ni", "1a", 0, 0, 0], ["Ni", "2c", 0, 0, 0.4028], ["Ni", "2d", "1/3", "2/3", 0.0669], ["Ni", "2d", "1/3", "2/3", 0.573], ["Ni", "6g", 0.0335, 0.3577, 0.1949], ["Ni", "6g", 0.0364, 0.7022, 0.6979], ["Ni", "6g", 0.0604, 0.6921, 0.9036], ["Ni", "6g", 0.0792, 0.4127, 0.4047], ["Si", "2c", 0, 0, 0.207], ["Si", "2d", "1/3", "2/3", 0.2734], ["Si", "2d", "1/3", "2/3", 0.7748], ["Si", "3e", 0.3509, 0, 0], ["Si", "3f", 0.682, 0, 0.5]], "relaxed_in": "r²SCAN", "starting_structure": "a measured one from the Crystallography Open Database"}, "values": {"formation_energy_with_its_atom_put_in_its_element_eV": 0.56, "the_same_with_no_atom_moved_eV": 1.04, "element_as": "ferromagnetic fcc Ni (space group Fm-3m)", "change_of_net_moment_muB": 0.0}, "ground_state": {"method": "r²SCAN", "program": "dft", "energy_above_hull_meV_per_atom": 2, "magnetic_order": "none"}, "notes_on_the_results": {"notes": ["Of the sites that DFT relaxed, the cheapest is Ni2.", "Relaxing moves the nearest atoms: 7 Ni by between 0.35 Å inwards and 0.06 Å outwards; 4 Si by between 0.62 Å inwards and 0.05 Å outwards. The distances that shorten by 0.4 Å or more, to under 3.6 Å, are 3 Ni–Ni from 3.27 to 2.68 Å, 3 Ni–Ni from 3.43 to 3.02 Å and 3 Ni–Si from 3.47 to 2.89 Å. One further Ni atom moves by 0.7 Å.", "One Ni lies 8.2 Å away, about as far as the supercell reaches, yet its bond to one Si, which is 8.1 Å from the defect, goes from 2.77 to 2.90 Å. So the distortion may be that of the defect and its copies together, and a lone one's may differ. A learned potential (PET-OMat) gave DFT its first guesses. It also pushed the atoms around this vacancy to look for other minima, and the lowest that it reached in that way led DFT to the form that counts. Such a search can miss a still lower one. Also relaxed: Ni2 from its first guess, 0.06 eV higher (its largest move is Ni's 0.56 Å and its shortest new contact is Ni–Ni at 2.77 Å); Ni5, 0.32 eV higher (its largest move is Ni's 0.45 Å and its shortest new contact is Ni–Ni at 2.81 Å); Ni7, 0.35 eV higher (its largest move is Ni's 0.47 Å and its shortest new contact is Ni–Ni at 2.75 Å); Ni8, 0.40 eV higher; Ni1, 0.41 eV higher; Ni3, 0.63 eV higher; Ni6, 0.74 eV higher. Part of that comparison is only on the relaxation's coarser k-points. A further site was relaxed only with that potential, which can't rule out Ni4."]}, "run_times": {"this_property": ["Choice of a supercell: 1 s on 16 vCPUs (Intel Xeon).", "The learned potential PET-OMat, relaxations of a supercell with a vacancy (128 atoms, 8 defect positions): 96 s on 16 vCPUs (Intel Xeon).", "r²SCAN relaxation in a fixed cell, 14 runs (3×3×3 k-mesh): from 3.5 min (128 atoms, 4 steps) to 16 min (128 atoms, 11 steps) on 16 vCPUs (AMD EPYC), summing to 2.1 h.", "r²SCAN single point, 38 runs: from 26 s (43 atoms, 81 k-points) to 16 min (128 atoms, 3×3×3 k-mesh, spin-polarised) on 16 vCPUs, summing to 5.1 h.", "Together these used 116 vCPU-hours.", "Its runs, timed or not, include those on the perfect crystal, but not any shared ones behind its element's energy."]}}